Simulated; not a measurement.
{"formula": "MnTe", "space_group": "F-43m", "property": "dielectric response", "method": {"name": "r²SCAN+rVV10 finite displacements for the vibrations and the Born charges, by forces and Berry phases, and PBEsol+U (U = 3.9 eV on Mn) perturbation theory for the electronic permittivity, at 0 K, in its magnetic order and averaged over that order's domains", "program": "dft", "known_error": "In our tests on magnetic insulators, nearly all with a U, PBEsol's electronic permittivity on its own structures was typically 17% above the measured one (17 crystals, whose mean errors ran from 5 to 40%), and in CrN, where it stood in as it does here, both permittivities were about 35% above those of one measured film."}, "notes": ["The indices and the reflectance, at normal incidence, hold well below the gap and above the vibrations, and the polarisability is by Clausius and Mossotti's relation.", "The listed frequencies are harmonic, at Γ and transverse, with each degenerate set given once. Stability away from Γ wasn't calculated.", "The static permittivity is for a cell that keeps its shape, so it leaves out any part from a piezoelectric strain.", "The values leave out spin–orbit coupling.", "The remaining notes are on the crystal's structure and ground state.", "Without a U, the gap in r²SCAN+rVV10 of a compound with moments on an open d shell can be several times too narrow.", "With spin–orbit coupling a gap in r²SCAN+rVV10 is usually too narrow, so it needn't be nearer the real one than the gap without.", "r²SCAN+rVV10 can choose the wrong magnetic order, or give one to a crystal that really has none."], "caution": "Some of these results are doubtful; see the notes after them.", "structure": {"cell": {"a": 6.272}, "sites": [["Mn", "4a", 0, 0, 0], ["Te", "4c", 0.25, 0.25, 0.25]], "relaxed_in": "r²SCAN+rVV10", "starting_structure": "a calculated one from the Open Quantum Materials Database"}, "values": {"static_permittivity": 8.7, "electronic_permittivity": 6.75, "ionic_permittivity": 1.95, "refractive_index": 2.6, "principal_refractive_indices": [2.598, 2.598, 2.598], "birefringence": 0.0, "reflectance_below_the_gap": 0.197, "electronic_polarisability_Å3_per_formula_unit": 9.68, "static_permittivity_tensor": [[8.7, 0, 0], [0, 8.7, 0], [0, 0, 8.7]], "electronic_permittivity_tensor": [[6.75, 0, 0], [0, 6.75, 0], [0, 0, 6.75]], "born_charges_e": [{"site": "Mn", "mean": 1.85}, {"site": "Te", "mean": -1.85}], "infrared_active_frequencies_cm-1": [191], "permittivity_that_each_adds": [1.95], "other_optical_frequencies_cm-1": [], "highest_polar_longitudinal_frequency_cm-1": 217}, "measured": ["Measured on MnTe (hexagonal, P63/mmc): electronic permittivity 11.5 (single crystal, 300 K, unpolarised light, Kramers-Kronig of IR reflectance).", "Measured on MnTe (F-43m): highest zone-centre phonon 190 cm⁻¹ (film, 17 K, Raman scattering).", "Measured on MnTe (P63/mmc): refractive index 3.26 (at 589 nm).", "Measured on MnTe (hexagonal, P63/mmc): static permittivity 19.3 (single crystal, 300 K, unpolarised light, Kramers-Kronig of IR reflectance)."], "ground_state": {"method": "r²SCAN+rVV10", "program": "dft", "energy_above_hull_meV_per_atom": 29, "magnetic_order": "antiferromagnetic"}, "notes_on_the_results": {"notes": ["Those differ slightly, which adds to the error of any difference between the runs, and can by itself fail a check.", "Perturbation theory here doesn't take r²SCAN with spin, so the electronic permittivity is PBEsol+U's, on the same structure. HSE06 gave no electronic permittivity. The response to a field didn't converge with the k-points of our usual mesh, and no finer one was run. So PBEsol stood in for HSE06, with a U of 3.9 eV on Mn. In our tests PBEsol+U's value was 8 to 34% above HSE06's in seven magnets, and 81% in one with a narrow gap, so it doesn't compare well with another crystal's in HSE06.", "The ions' part of the static permittivity comes from the vibration at 191 cm⁻¹, whose kinetic energy is 70% Mn and 30% Te.", "For comparison, the crystal was relaxed again and calculated wholly in PBEsol, with a U of 3.9 eV on Mn, without dispersion forces. Its volume there is 3.7% larger. Its gap on the k-mesh is then 2.27 eV. That gives a mean electronic permittivity of 6.64 and a static one of 8.61, with the lowest vibration at 187 cm⁻¹. That relaxation, and any run in PBEsol with phonons or Berry phases, count in this record's times, but not in its values.", "A separate calculation in HSE06, on the structure that is given, and free to go on to a finer k-mesh, gave a mean electronic permittivity of 6.10.", "The remaining notes are on the crystal's structure and ground state.", "The crystal lies 29 meV per atom above another structure of this formula, one from our own calculations in space group P4/nmm.", "Another structure of this formula, a measured one (COD 1537607) in space group P6_3/mmc, lies 17 meV per atom below the crystal.", "In its magnetic order, a distortion strains the crystal by up to 0.4%, which is averaged out in the structure that is given."]}, "run_times": {"this_property": ["r²SCAN+rVV10 finite-difference Γ-point phonons with their ground state (8 atoms, 75 k-points, spin-polarised): 26 s on one H100 GPU.", "r²SCAN+rVV10 single point with Berry-phase polarisation (8 atoms, 5×5×5 k-mesh, spin-polarised): 17 s on 4 vCPUs (Intel Xeon).", "r²SCAN+rVV10 single point with Berry-phase polarisation, 4 runs (8 atoms, 5×5×5 k-mesh, spin-polarised): 15 to 31 s each on 16 vCPUs, summing to 90 s.", "HSE06 single point (8 atoms, 16 k-points, spin-polarised): 19 s on 16 vCPUs (Intel Xeon).", "HSE06 DFPT permittivity and Born charges with their ground state (8 atoms, 16 k-points, spin-polarised): 13 min on 16 vCPUs (Intel Xeon).", "PBEsol+U single point, 3 runs (8 atoms, spin-polarised): from 8 s (36 k-points) to 23 s (147 k-points) on 4 vCPUs, summing to 43 s.", "PBEsol+U single point with band energies, 4 runs (8 atoms, 147 k-points, spin-polarised): from 12 s (bands at 3 k-points) to 51 s (bands at 39 k-points) on 4 vCPUs, summing to 2.0 min.", "PBEsol+U DFPT permittivity and Born charges with their ground state (8 atoms, 16 k-points, spin-polarised): 2.4 min on 4 vCPUs (Intel Xeon).", "PBEsol+U DFPT permittivity and Born charges with their ground state (8 atoms, 75 k-points, further k-points of its own for the field's response, spin-polarised): 28 s on 16 vCPUs (Intel Xeon).", "PBEsol+U relaxation (8 atoms, 36 k-points, spin-polarised, 5 steps): 16 s on 4 vCPUs (AMD EPYC).", "PBEsol+U DFPT Γ-point phonons, permittivity and Born charges with their ground state (8 atoms, 75 k-points, further k-points of its own for the field's response, spin-polarised): 55 s on 16 vCPUs (Intel Xeon).", "Together these used 4.8 vCPU-hours and 26 s of an H100."]}}